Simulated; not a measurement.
{"formula": "Sm2PdGa12", "space_group": "P4/nbm", "property": "electric field gradients and quadrupole couplings", "method": {"name": "r²SCAN", "program": "our DFT code", "known_error": "In our tests on 74 crystals, 83 quadrupole couplings of various elements lay typically 10% from the measured ones, and within 25% four times in five, though small ones can be far off."}, "notes": ["The gradients are for atoms at rest. Vzz is the tensor's principal value of largest size. A coupling is the size of eQVzz/h, for the isotope's tabulated quadrupole moment Q (Stone, IAEA, INDC(NDS)-0833, 2021). A site's number counts its element's sites in the structure's order.", "The gradient at Pd is what is left of large parts that cancel. In our repeats of gradients over 0.3 × 10²¹ V/m² that passed our other checks, our DFT code's and VASP's sizes differed by over a quarter at 3 of 36 sites of Pd and 12 of 55 of Pt.", "In our tests on five metals of lanthanides with 4f in the core, each relaxed in both codes, our DFT code's and VASP's gradients at atoms other than the lanthanide and Pt differed by up to a quarter, and small ones and their asymmetries by more.", "Any hyperfine field from the 4f moments of Sm is left out.", "The remaining notes are on the crystal's structure and ground state.", "Sm is calculated as trivalent, with its 4f electrons held in the core, so their moment and levels are left out. Its PAW file is pslibrary's, regenerated with an added f projector that was set by agreement with VASP."], "caution": "Some of these results are doubtful; see the notes after them.", "values": {"sites": {"Sm": {"Vzz_1e21_V_per_m2": null}, "Pd": {"Vzz_1e21_V_per_m2": 1.48, "asymmetry": 0.0, "isotope": "105Pd", "quadrupole_coupling_size_MHz": 23.7, "highest_NQR_line_MHz": 7.1}, "Ga1": {"Vzz_1e21_V_per_m2": -2.78, "asymmetry": 0.0, "Vzz_axis": "along c (towards a neighbouring Ga)", "isotope": "69Ga", "quadrupole_coupling_size_MHz": 11.5, "highest_NQR_line_MHz": 5.75}, "Ga2": {"Vzz_1e21_V_per_m2": -1.27, "asymmetry": 0.0, "Vzz_axis": "along c (towards a neighbouring Ga)", "isotope": "69Ga", "quadrupole_coupling_size_MHz": 5.24, "highest_NQR_line_MHz": 2.62}, "Ga3": {"Vzz_1e21_V_per_m2": 7.08, "asymmetry": 0.08, "Vzz_axis": "at right angles to c", "isotope": "69Ga", "quadrupole_coupling_size_MHz": 29.3, "highest_NQR_line_MHz": 14.7}, "Ga4": {"Vzz_1e21_V_per_m2": -8.6, "asymmetry": 0.51, "Vzz_axis": "towards a neighbouring Ga", "isotope": "69Ga", "quadrupole_coupling_size_MHz": 35.6, "highest_NQR_line_MHz": 18.5}}}, "structure": {"origin_choice": 2, "cell": {"a": 6.064, "c": 15.315}, "sites": [["Sm", "4h", 0.75, 0.25, 0.2459], ["Pd", "2c", 0.75, 0.25, 0], ["Ga", "4g", 0.25, 0.25, 0.1871], ["Ga", "4g", 0.25, 0.25, 0.3455], ["Ga", "8m", 0.0003, 0.9997, 0.0894], ["Ga", "8m", 0.0807, 0.9193, 0.5696]], "relaxed_in": "r²SCAN", "starting_structure": "a calculated one from the Materials Project"}, "ground_state": {"method": "r²SCAN", "program": "our DFT code", "energy_above_hull_meV_per_atom": 0, "magnetic_order_without_4f_moments": "none"}, "notes_on_the_results": {"notes": ["In 10²¹ V/m², Vzz comes out as −1.22 (asymmetry 0.97) at Sm. That isn't given as a value, since the 4f electrons are frozen as a round shell, which leaves out their own gradient.", "By Löwdin's projections, Ga1's p orbital along the axis of Vzz holds 0.80 electrons, and the two across it 0.77 each on average; Ga3's p orbital along the axis of Vzz holds 0.58 electrons, and the two across it 0.76 each on average; Ga4's p orbital along the axis of Vzz holds 0.76 electrons, and the two across it 0.58 each on average. These counts move charge from anions to cations, so they compare only between sites with like neighbours, and to about 0.03 electron. In our tests an imbalance of under 0.2 electron followed the gradient poorly.", "At Pd, a coarser mesh of k-points may change the gradient by up to a quarter, or by 0.04 × 10²¹ V/m² where it is small.", "Where the asymmetry is near 1, Vzz's sign and axis say little."]}, "run_times": {"this_property": ["Our DFT code, r²SCAN single point with electric field gradients, 2 runs (30 atoms): 16 s (100 k-points) and 33 s (196 k-points) on 16 vCPUs (AMD EPYC).", "Our DFT code, r²SCAN single point (30 atoms, 192 k-points): 47 s on 16 vCPUs (AMD EPYC).", "Together these used 26 vCPU-minutes."]}}